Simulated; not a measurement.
{"material": "amorphous Ti₂Y₂O₇ on GaN", "family": "amorphous insulators on GaN and silicon carbide", "design": {"channel": "GaN", "host": "Y", "guest": "Ti", "share": 0.5, "nitrogen": 0}, "what": "one periodic stack of amorphous Ti₂Y₂O₇ and GaN(0001), with two interfaces", "formula": "Ga120Ti20Y20H18N120O79", "method": "Quenched from the melt with the learned potential PET-MAD, and partly relaxed in r²SCAN with the channel's inner planes held. The barriers use this stack's line-up, HSE06 edges for the channel, and dielectric-dependent PBE0 edges for the vibrating glass. The channel is two mirrored halves, whose backs are capped with hydrogen and face each other across a gap.", "check_against_measurements": {"summary": "Barriers for holes were compared with 18 photoemission values from three groups, mostly of simple oxides on GaN. A change of insulator within one group's values was 0.63 eV off, against 1.03 eV for predicting no change, but among the metal oxides alone it was hardly better than predicting no change. Barriers for electrons failed the same check (1.6 eV off, no better than no change), and oxynitrides, the interface's own dipole and the other properties are unchecked.", "properties": {"barrier for holes": {"bar": "missed, with an error in a change of 0.63 eV, where 0.5 was allowed and predicting no change gives 1.03", "least_change_taken_as_resolved": "0.65 eV"}}, "failed": {"barrier for electrons": "an error in a change of 1.63 eV, against a bar of 0.50 and 1.60 for predicting no change"}}, "known_limit": "Against 12 measured cases on GaN and SiC, ten of this method's conduction edges were within about 0.8 eV, as often high as low. MgO's was about 3 eV too low, and that of an oxide of Al and Ti 1.5 eV too high. So a change in the barrier for electrons between insulators was no better than predicting none.", "caveats": ["By our own rule, a cell is partly crystallised if its cations' strongest Bragg peak is over half a perfect crystal's. Glassy ones have 0.15 to 0.4 of it, and some lie between.", "The hybrid's gaps of these glasses can miss those of real films by about 2 eV either way. Silica's is 9.9 eV against a measured 8.9 (Afanas'ev and Stesmans, 2000), and MgO's barriers on GaN are 2.3 eV for holes and 0.1 for electrons, against a measured 1.2 and 2.8 (Supardan and colleagues, 2019)."], "against_photoemission": "This very pair wasn't compared. In the check's TiO₂ on GaN, the insulator's conduction edge over the channel's valence edge is 0.53 eV above one group's measured value, and the barrier for holes is 0.34 eV above one group's measured value. This design may miss by another amount.", "quench_ps": 13.8, "partly_crystallised": false, "strongest_bragg_peak_of_the_cations": 0.245, "barriers_ev": {"electrons": 1.212, "holes": 0.857}, "r2scan_gap_at_one_k_point_ev": 2.316, "largest_force_left_ev_angstrom": 0.537, "structure_from_learned_potential": {"lattice_angstrom": [[9.567, 5.524, 0.0], [-9.567, 5.524, 0.0], [0.0, 0.0, 45.842]], "sites_fractional": [["Ga", 0.9996, 0.5032, 0.6132], ["Ga", 0.1686, 0.8386, 0.6132], ["Ga", 0.004, 0.0071, 0.6091], ["Ga", 0.1706, 0.3381, 0.6107], ["Ga", 0.3323, 0.6674, 0.6132], ["Ga", 0.3365, 0.1716, 0.6113], ["Ga", 0.5025, 0.5043, 0.6126], ["Ga", 0.6733, 0.8406, 0.6124], ["Ga", 0.4999, 0.0045, 0.612], ["Ga", 0.669, 0.3367, 0.6138], ["Ga", 0.836, 0.6706, 0.6097], ["Ga", 0.8351, 0.1708, 0.6126], ["N", 0.1663, 0.6691, 0.5994], ["N", 0.3337, 0.0033, 0.5976], ["N", 0.1729, 0.1736, 0.5964], ["N", 0.3376, 0.5058, 0.5977], ["N", 0.5006, 0.8354, 0.5995], ["N", 0.5047, 0.3389, 0.5989], ["N", 0.6671, 0.671, 0.5983], ["N", 0.8351, 0.0062, 0.5971], ["N", 0.6678, 0.1699, 0.5986], ["N", 0.8343, 0.5011, 0.5979], ["N", 0.0044, 0.8389, 0.5975], ["N", 0.002, 0.3379, 0.5987], ["Ga", 0.1666, 0.6668, 0.5561], ["Ga", 0.3331, 0.0002, 0.5554], ["Ga", 0.1681, 0.1679, 0.5546], ["Ga", 0.3343, 0.5011, 0.5554], ["Ga", 0.4999, 0.8334, 0.5562], ["Ga", 0.501, 0.3342, 0.5559], ["Ga", 0.6661, 0.6672, 0.5555], ["Ga", 0.833, 0.0009, 0.555], ["Ga", 0.6668, 0.1672, 0.5559], ["Ga", 0.8333, 0.4992, 0.5555], ["Ga", 0.0014, 0.8342, 0.5551], ["Ga", 0.0, 0.3338, 0.5557], ["N", 0.0, 0.5, 0.5414], ["N", 0.1667, 0.8333, 0.5414], ["N", 0.0, 0.0, 0.5414], ["N", 0.1667, 0.3333, 0.5414], ["N", 0.3333, 0.6667, 0.5414], ["N", 0.3333, 0.1667, 0.5414], ["N", 0.5, 0.5, 0.5414], ["N", 0.6667, 0.8333, 0.5414], ["N", 0.5, 0.0, 0.5414], ["N", 0.6667, 0.3333, 0.5414], ["N", 0.8333, 0.6667, 0.5414], ["N", 0.8333, 0.1667, 0.5414], ["Ga", 0.0, 0.5, 0.4987], ["Ga", 0.1667, 0.8333, 0.4987], ["Ga", 0.0, 0.0, 0.4987], ["Ga", 0.1667, 0.3333, 0.4987], ["Ga", 0.3333, 0.6667, 0.4987], ["Ga", 0.3333, 0.1667, 0.4987], ["Ga", 0.5, 0.5, 0.4987], ["Ga", 0.6667, 0.8333, 0.4987], ["Ga", 0.5, 0.0, 0.4987], ["Ga", 0.6667, 0.3333, 0.4987], ["Ga", 0.8333, 0.6667, 0.4987], ["Ga", 0.8333, 0.1667, 0.4987], ["N", 0.1667, 0.6667, 0.4848], ["N", 0.3333, 1.0, 0.4848], ["N", 0.1667, 0.1667, 0.4848], ["N", 0.3333, 0.5, 0.4848], ["N", 0.5, 0.8333, 0.4848], ["N", 0.5, 0.3333, 0.4848], ["N", 0.6667, 0.6667, 0.4848], ["N", 0.8333, 1.0, 0.4848], ["N", 0.6667, 0.1667, 0.4848], ["N", 0.8333, 0.5, 0.4848], ["N", 0.0, 0.8333, 0.4848], ["N", 1.0, 0.3333, 0.4848], ["Ga", 0.1667, 0.6667, 0.4421], ["Ga", 0.3333, 1.0, 0.4421], ["Ga", 0.1667, 0.1667, 0.4421], ["Ga", 0.3333, 0.5, 0.4421], ["Ga", 0.5, 0.8333, 0.4421], ["Ga", 0.5, 0.3333, 0.4421], ["Ga", 0.6667, 0.6667, 0.4421], ["Ga", 0.8333, 1.0, 0.4421], ["Ga", 0.6667, 0.1667, 0.4421], ["Ga", 0.8333, 0.5, 0.4421], ["Ga", 0.0, 0.8333, 0.4421], ["Ga", 1.0, 0.3333, 0.4421], ["N", 0.0, 0.5, 0.4281], ["N", 0.1667, 0.8333, 0.4281], ["N", 0.0, 0.0, 0.4281], ["N", 0.1667, 0.3333, 0.4281], ["N", 0.3333, 0.6667, 0.4281], ["N", 0.3333, 0.1667, 0.4281], ["N", 0.5, 0.5, 0.4281], ["N", 0.6667, 0.8333, 0.4281], ["N", 0.5, 0.0, 0.4281], ["N", 0.6667, 0.3333, 0.4281], ["N", 0.8333, 0.6667, 0.4281], ["N", 0.8333, 0.1667, 0.4281], ["Ga", 0.0, 0.5, 0.3854], ["Ga", 0.1667, 0.8333, 0.3854], ["Ga", 0.0, 0.0, 0.3854], ["Ga", 0.1667, 0.3333, 0.3854], ["Ga", 0.3333, 0.6667, 0.3854], ["Ga", 0.3333, 0.1667, 0.3854], ["Ga", 0.5, 0.5, 0.3854], ["Ga", 0.6667, 0.8333, 0.3854], ["Ga", 0.5, 0.0, 0.3854], ["Ga", 0.6667, 0.3333, 0.3854], ["Ga", 0.8333, 0.6667, 0.3854], ["Ga", 0.8333, 0.1667, 0.3854], ["N", 0.1667, 0.6667, 0.3715], ["N", 0.3333, 1.0, 0.3715], ["N", 0.1667, 0.1667, 0.3715], ["N", 0.3333, 0.5, 0.3715], ["N", 0.5, 0.8333, 0.3715], ["N", 0.5, 0.3333, 0.3715], ["N", 0.6667, 0.6667, 0.3715], ["N", 0.8333, 1.0, 0.3715], ["N", 0.6667, 0.1667, 0.3715], ["N", 0.8333, 0.5, 0.3715], ["N", 0.0, 0.8333, 0.3715], ["N", 1.0, 0.3333, 0.3715], ["H", 0.3333, 1.0, 0.3492], ["H", 0.1667, 0.1667, 0.3492], ["H", 0.3333, 0.5, 0.3492], ["H", 0.5, 0.8333, 0.3492], ["H", 0.6667, 0.6667, 0.3492], ["H", 0.6667, 0.1667, 0.3492], ["H", 0.8333, 0.5, 0.3492], ["H", 0.0, 0.8333, 0.3492], ["H", 1.0, 0.3333, 0.3492], ["Ga", 0.9964, 0.5005, 0.9985], ["Ga", 0.1585, 0.8284, 0.0011], ["Ga", 0.9961, 0.997, 0.0005], ["Ga", 0.1635, 0.3319, 0.9986], ["Ga", 0.3317, 0.6634, 0.9986], ["Ga", 0.328, 0.1632, 0.9998], ["Ga", 0.5011, 0.5018, 0.9978], ["Ga", 0.6632, 0.8302, 0.0031], ["Ga", 0.4984, 0.9946, 0.0006], ["Ga", 0.6621, 0.3307, 0.9999], ["Ga", 0.8314, 0.6648, 0.0007], ["Ga", 0.8291, 0.1623, 0.0002], ["N", 0.1639, 0.663, 0.0132], ["N", 0.3308, 0.9964, 0.0135], ["N", 0.1638, 0.1663, 0.0137], ["N", 0.3321, 0.4976, 0.013], ["N", 0.4943, 0.8282, 0.0148], ["N", 0.4955, 0.3316, 0.0127], ["N", 0.6646, 0.6637, 0.0146], ["N", 0.8318, 0.9994, 0.0147], ["N", 0.6639, 0.1652, 0.0138], ["N", 0.8299, 0.4959, 0.0139], ["N", 0.9947, 0.8306, 0.0153], ["N", 0.9954, 0.3323, 0.0126], ["Ga", 0.1665, 0.6658, 0.0562], ["Ga", 0.3331, 0.9997, 0.0564], ["Ga", 0.1665, 0.1671, 0.0563], ["Ga", 0.3336, 0.4998, 0.0558], ["Ga", 0.4985, 0.8323, 0.057], ["Ga", 0.4994, 0.3336, 0.056], ["Ga", 0.6662, 0.6655, 0.0569], ["Ga", 0.8339, 0.0004, 0.0571], ["Ga", 0.6666, 0.1668, 0.0566], ["Ga", 0.8334, 0.4995, 0.0565], ["Ga", 0.9991, 0.833, 0.0572], ["Ga", 0.9998, 0.3337, 0.0559], ["N", 0.0, 0.5, 0.0706], ["N", 0.1667, 0.8333, 0.0706], ["N", 0.0, 0.0, 0.0706], ["N", 0.1667, 0.3333, 0.0706], ["N", 0.3333, 0.6667, 0.0706], ["N", 0.3333, 0.1667, 0.0706], ["N", 0.5, 0.5, 0.0706], ["N", 0.6667, 0.8333, 0.0706], ["N", 0.5, 0.0, 0.0706], ["N", 0.6667, 0.3333, 0.0706], ["N", 0.8333, 0.6667, 0.0706], ["N", 0.8333, 0.1667, 0.0706], ["Ga", 0.0, 0.5, 0.1133], ["Ga", 0.1667, 0.8333, 0.1133], ["Ga", 0.0, 0.0, 0.1133], ["Ga", 0.1667, 0.3333, 0.1133], ["Ga", 0.3333, 0.6667, 0.1133], ["Ga", 0.3333, 0.1667, 0.1133], ["Ga", 0.5, 0.5, 0.1133], ["Ga", 0.6667, 0.8333, 0.1133], ["Ga", 0.5, 0.0, 0.1133], ["Ga", 0.6667, 0.3333, 0.1133], ["Ga", 0.8333, 0.6667, 0.1133], ["Ga", 0.8333, 0.1667, 0.1133], ["N", 0.1667, 0.6667, 0.1273], ["N", 0.3333, 1.0, 0.1273], ["N", 0.1667, 0.1667, 0.1273], ["N", 0.3333, 0.5, 0.1273], ["N", 0.5, 0.8333, 0.1273], ["N", 0.5, 0.3333, 0.1273], ["N", 0.6667, 0.6667, 0.1273], ["N", 0.8333, 1.0, 0.1273], ["N", 0.6667, 0.1667, 0.1273], ["N", 0.8333, 0.5, 0.1273], ["N", 0.0, 0.8333, 0.1273], ["N", 1.0, 0.3333, 0.1273], ["Ga", 0.1667, 0.6667, 0.17], ["Ga", 0.3333, 1.0, 0.17], ["Ga", 0.1667, 0.1667, 0.17], ["Ga", 0.3333, 0.5, 0.17], ["Ga", 0.5, 0.8333, 0.17], ["Ga", 0.5, 0.3333, 0.17], ["Ga", 0.6667, 0.6667, 0.17], ["Ga", 0.8333, 1.0, 0.17], ["Ga", 0.6667, 0.1667, 0.17], ["Ga", 0.8333, 0.5, 0.17], ["Ga", 0.0, 0.8333, 0.17], ["Ga", 1.0, 0.3333, 0.17], ["N", 0.0, 0.5, 0.1839], ["N", 0.1667, 0.8333, 0.1839], ["N", 0.0, 0.0, 0.1839], ["N", 0.1667, 0.3333, 0.1839], ["N", 0.3333, 0.6667, 0.1839], ["N", 0.3333, 0.1667, 0.1839], ["N", 0.5, 0.5, 0.1839], ["N", 0.6667, 0.8333, 0.1839], ["N", 0.5, 0.0, 0.1839], ["N", 0.6667, 0.3333, 0.1839], ["N", 0.8333, 0.6667, 0.1839], ["N", 0.8333, 0.1667, 0.1839], ["Ga", 0.0, 0.5, 0.2266], ["Ga", 0.1667, 0.8333, 0.2266], ["Ga", 0.0, 0.0, 0.2266], ["Ga", 0.1667, 0.3333, 0.2266], ["Ga", 0.3333, 0.6667, 0.2266], ["Ga", 0.3333, 0.1667, 0.2266], ["Ga", 0.5, 0.5, 0.2266], ["Ga", 0.6667, 0.8333, 0.2266], ["Ga", 0.5, 0.0, 0.2266], ["Ga", 0.6667, 0.3333, 0.2266], ["Ga", 0.8333, 0.6667, 0.2266], ["Ga", 0.8333, 0.1667, 0.2266], ["N", 0.1667, 0.6667, 0.2406], ["N", 0.3333, 1.0, 0.2406], ["N", 0.1667, 0.1667, 0.2406], ["N", 0.3333, 0.5, 0.2406], ["N", 0.5, 0.8333, 0.2406], ["N", 0.5, 0.3333, 0.2406], ["N", 0.6667, 0.6667, 0.2406], ["N", 0.8333, 1.0, 0.2406], ["N", 0.6667, 0.1667, 0.2406], ["N", 0.8333, 0.5, 0.2406], ["N", 0.0, 0.8333, 0.2406], ["N", 1.0, 0.3333, 0.2406], ["H", 0.3333, 1.0, 0.2628], ["H", 0.1667, 0.1667, 0.2628], ["H", 0.3333, 0.5, 0.2628], ["H", 0.5, 0.8333, 0.2628], ["H", 0.6667, 0.6667, 0.2628], ["H", 0.6667, 0.1667, 0.2628], ["H", 0.8333, 0.5, 0.2628], ["H", 0.0, 0.8333, 0.2628], ["H", 1.0, 0.3333, 0.2628], ["O", 0.3258, 0.6493, 0.6542], ["Ti", 0.7967, 0.2922, 0.7397], ["Y", 0.8519, 0.5024, 0.8703], ["O", 0.8902, 0.8997, 0.6976], ["O", 0.4966, 0.5056, 0.6541], ["O", 0.3989, 0.9982, 0.8364], ["O", 0.423, 0.6365, 0.7046], ["O", 0.4928, 0.6538, 0.902], ["O", 0.2303, 0.6404, 0.788], ["O", 0.0203, 0.1657, 0.6936], ["O", 0.9105, 0.8324, 0.7537], ["Y", 0.4424, 0.349, 0.8597], ["O", 0.6664, 0.5759, 0.7869], ["Y", 0.0875, 0.2997, 0.7322], ["O", 0.5872, 0.0206, 0.9055], ["O", 0.8195, 0.1406, 0.9584], ["O", 0.2873, 0.9341, 0.9218], ["O", 0.419, 0.2743, 0.8119], ["O", 0.6705, 0.1747, 0.8125], ["Y", 0.4869, 0.1339, 0.931], ["Ti", 0.1633, 0.1754, 0.6715], ["O", 0.6341, 0.1236, 0.7465], ["O", 0.7129, 0.8944, 0.9099], ["O", 0.1859, 0.8458, 0.6535], ["Ti", 0.1519, 0.1815, 0.8835], ["Y", 0.6393, 0.0041, 0.7859], ["O", 0.174, 0.5596, 0.8406], ["Y", 0.3812, 0.6411, 0.7543], ["O", 0.2046, 0.3281, 0.8529], ["Y", 0.006, 0.4553, 0.8015], ["O", 0.5119, 0.5249, 0.9577], ["O", 0.0176, 0.2216, 0.8931], ["O", 0.8797, 0.5432, 0.8217], ["Y", 0.5147, 0.847, 0.6805], ["O", 0.5416, 0.7524, 0.7941], ["O", 0.7915, 0.4091, 0.7666], ["Ti", 0.8383, 0.7229, 0.685], ["Y", 0.6103, 0.1341, 0.8594], ["O", 0.9806, 0.5075, 0.9566], ["O", 0.8349, 0.1877, 0.6536], ["O", 0.8465, 0.6791, 0.6487], ["O", 0.3425, 0.7887, 0.8821], ["O", 0.269, 0.4191, 0.7601], ["O", 0.83, 0.3744, 0.9102], ["Ti", 0.9615, 0.9649, 0.7826], ["O", 0.1532, 0.343, 0.9587], ["O", 0.3236, 0.6589, 0.9581], ["O", 0.973, 0.7113, 0.7069], ["O", 0.8133, 0.6379, 0.9609], ["Y", 0.1388, 0.6766, 0.6874], ["O", 0.0109, 0.9892, 0.9608], ["Ti", 0.4217, 0.0239, 0.7411], ["O", 0.6854, 0.5974, 0.7036], ["Y", 0.9779, 0.3176, 0.9315], ["Y", 0.3343, 0.483, 0.9313], ["O", 0.3438, 0.8751, 0.6996], ["O", 0.1242, 0.8149, 0.9613], ["O", 0.7417, 0.371, 0.7081], ["Y", 0.7785, 0.5841, 0.7463], ["O", 0.1132, 0.0128, 0.9037], ["O", 0.9967, 0.6551, 0.7748], ["Ti", 0.1738, 0.7436, 0.7635], ["Y", 0.5435, 0.3629, 0.6943], ["Y", 0.3449, 0.2742, 0.7636], ["O", 0.3985, 0.1017, 0.7736], ["O", 0.8776, 0.8146, 0.8136], ["O", 0.6824, 0.3388, 0.6541], ["O", 0.5701, 0.5757, 0.841], ["O", 0.0315, 0.7444, 0.859], ["O", 0.9405, 0.3446, 0.7073], ["O", 0.7105, 0.0073, 0.7007], ["O", 0.093, 0.0985, 0.7455], ["O", 0.697, 0.8753, 0.6522], ["O", 0.8403, 0.0197, 0.7855], ["O", 0.1453, 0.0682, 0.7973], ["Ti", 0.1523, 0.9837, 0.9427], ["O", 0.2342, 0.1081, 0.8516], ["Ti", 0.8019, 0.4822, 0.9396], ["O", 0.3033, 0.3422, 0.6986], ["O", 0.6634, 0.8388, 0.9631], ["Ti", 0.9954, 0.738, 0.8202], ["Ti", 0.2955, 0.0732, 0.815], ["O", 0.0148, 0.0529, 0.6475], ["Y", 0.2044, 0.7074, 0.9309], ["O", 0.9321, 0.3546, 0.8503], ["Ti", 0.8391, 0.3429, 0.6736], ["Ti", 0.1064, 0.412, 0.866], ["Y", 0.2501, 0.9451, 0.8767], ["Ti", 0.8435, 0.0266, 0.6775], ["O", 0.4588, 0.1659, 0.8856], ["O", 0.1989, 0.908, 0.7425], ["O", 0.313, 0.1341, 0.9591], ["Y", 0.3435, 0.7646, 0.8293], ["O", 0.9855, 0.4958, 0.6549], ["O", 0.3319, 0.1664, 0.6521], ["O", 0.4203, 0.8715, 0.7593], ["O", 0.5283, 0.9961, 0.9606], ["O", 0.5386, 0.3899, 0.7429], ["Y", 0.6854, 0.6972, 0.9306], ["Ti", 0.3352, 0.0079, 0.6745], ["Ti", 0.5313, 0.8305, 0.8874], ["O", 0.3107, 0.3078, 0.9015], ["O", 0.478, 0.0012, 0.6521], ["Ti", 0.3553, 0.501, 0.6744], ["O", 0.7627, 0.5655, 0.9078], ["O", 0.4364, 0.1333, 0.7071], ["Y", 0.65, 0.3619, 0.8039], ["O", 0.6559, 0.3306, 0.9583], ["O", 0.1482, 0.5013, 0.9042], ["O", 0.1717, 0.0255, 0.6926], ["O", 0.1833, 0.8463, 0.808], ["O", 0.2014, 0.3495, 0.6505], ["Ti", 0.6759, 0.9837, 0.9408], ["O", 0.6487, 0.3578, 0.852], ["Ti", 0.0598, 0.9403, 0.7251], ["O", 0.1812, 0.6357, 0.733], ["O", 0.5732, 0.8811, 0.8497], ["O", 0.9415, 0.2973, 0.7639], ["Ti", 0.6563, 0.6913, 0.8125]]}, "structure_after_r2scan": {"lattice_angstrom": [[9.567, 5.524, 0.0], [-9.567, 5.524, 0.0], [0.0, 0.0, 45.842]], "sites_fractional": [["Ga", 0.0002, 0.5006, 0.6141], ["Ga", 0.1702, 0.8373, 0.6137], ["Ga", 0.0062, 0.0062, 0.6096], ["Ga", 0.1719, 0.3365, 0.6115], ["Ga", 0.3334, 0.665, 0.6137], ["Ga", 0.3386, 0.1693, 0.6116], ["Ga", 0.5039, 0.5026, 0.6119], ["Ga", 0.6755, 0.8388, 0.6125], ["Ga", 0.5018, 0.0025, 0.6127], ["Ga", 0.6724, 0.3346, 0.6132], ["Ga", 0.8386, 0.669, 0.6085], ["Ga", 0.8364, 0.1685, 0.6129], ["N", 0.1671, 0.6673, 0.6], ["N", 0.3359, 0.0015, 0.598], ["N", 0.1752, 0.173, 0.597], ["N", 0.3381, 0.5037, 0.5979], ["N", 0.5023, 0.8335, 0.5999], ["N", 0.5066, 0.3367, 0.5989], ["N", 0.6692, 0.6697, 0.5981], ["N", 0.8374, 0.005, 0.5974], ["N", 0.6694, 0.1669, 0.5986], ["N", 0.837, 0.4988, 0.5976], ["N", 0.0075, 0.8393, 0.5974], ["N", 0.0035, 0.3363, 0.5992], ["Ga", 0.1664, 0.6665, 0.5564], ["Ga", 0.3334, 0.9999, 0.5556], ["Ga", 0.1684, 0.168, 0.555], ["Ga", 0.334, 0.5008, 0.5555], ["Ga", 0.4999, 0.8332, 0.5564], ["Ga", 0.5011, 0.3337, 0.5558], ["Ga", 0.6662, 0.6671, 0.5553], ["Ga", 0.8334, 0.0009, 0.5552], ["Ga", 0.6668, 0.1665, 0.5559], ["Ga", 0.8338, 0.4986, 0.5554], ["Ga", 0.0021, 0.8347, 0.5551], ["Ga", 0.0002, 0.3338, 0.5561], ["N", 0.0, 0.5, 0.5414], ["N", 0.1667, 0.8333, 0.5414], ["N", 0.0, 0.0, 0.5414], ["N", 0.1667, 0.3333, 0.5414], ["N", 0.3333, 0.6667, 0.5414], ["N", 0.3333, 0.1667, 0.5414], ["N", 0.5, 0.5, 0.5414], ["N", 0.6667, 0.8333, 0.5414], ["N", 0.5, 0.0, 0.5414], ["N", 0.6667, 0.3333, 0.5414], ["N", 0.8333, 0.6667, 0.5414], ["N", 0.8333, 0.1667, 0.5414], ["Ga", 0.0, 0.5, 0.4987], ["Ga", 0.1667, 0.8333, 0.4987], ["Ga", 0.0, 0.0, 0.4987], ["Ga", 0.1667, 0.3333, 0.4987], ["Ga", 0.3333, 0.6667, 0.4987], ["Ga", 0.3333, 0.1667, 0.4987], ["Ga", 0.5, 0.5, 0.4987], ["Ga", 0.6667, 0.8333, 0.4987], ["Ga", 0.5, 0.0, 0.4987], ["Ga", 0.6667, 0.3333, 0.4987], ["Ga", 0.8333, 0.6667, 0.4987], ["Ga", 0.8333, 0.1667, 0.4987], ["N", 0.1667, 0.6667, 0.4848], ["N", 0.3333, 1.0, 0.4848], ["N", 0.1667, 0.1667, 0.4848], ["N", 0.3333, 0.5, 0.4848], ["N", 0.5, 0.8333, 0.4848], ["N", 0.5, 0.3333, 0.4848], ["N", 0.6667, 0.6667, 0.4848], ["N", 0.8333, 1.0, 0.4848], ["N", 0.6667, 0.1667, 0.4848], ["N", 0.8333, 0.5, 0.4848], ["N", 0.0, 0.8333, 0.4848], ["N", 1.0, 0.3333, 0.4848], ["Ga", 0.1667, 0.6667, 0.4421], ["Ga", 0.3333, 1.0, 0.4421], ["Ga", 0.1667, 0.1667, 0.4421], ["Ga", 0.3333, 0.5, 0.4421], ["Ga", 0.5, 0.8333, 0.4421], ["Ga", 0.5, 0.3333, 0.4421], ["Ga", 0.6667, 0.6667, 0.4421], ["Ga", 0.8333, 1.0, 0.4421], ["Ga", 0.6667, 0.1667, 0.4421], ["Ga", 0.8333, 0.5, 0.4421], ["Ga", 0.0, 0.8333, 0.4421], ["Ga", 1.0, 0.3333, 0.4421], ["N", 0.0, 0.5, 0.4281], ["N", 0.1667, 0.8333, 0.4281], ["N", 0.0, 0.0, 0.4281], ["N", 0.1667, 0.3333, 0.4281], ["N", 0.3333, 0.6667, 0.4281], ["N", 0.3333, 0.1667, 0.4281], ["N", 0.5, 0.5, 0.4281], ["N", 0.6667, 0.8333, 0.4281], ["N", 0.5, 0.0, 0.4281], ["N", 0.6667, 0.3333, 0.4281], ["N", 0.8333, 0.6667, 0.4281], ["N", 0.8333, 0.1667, 0.4281], ["Ga", 0.0, 0.5, 0.3854], ["Ga", 0.1667, 0.8333, 0.3854], ["Ga", 0.0, 0.0, 0.3854], ["Ga", 0.1667, 0.3333, 0.3854], ["Ga", 0.3333, 0.6667, 0.3854], ["Ga", 0.3333, 0.1667, 0.3854], ["Ga", 0.5, 0.5, 0.3854], ["Ga", 0.6667, 0.8333, 0.3854], ["Ga", 0.5, 0.0, 0.3854], ["Ga", 0.6667, 0.3333, 0.3854], ["Ga", 0.8333, 0.6667, 0.3854], ["Ga", 0.8333, 0.1667, 0.3854], ["N", 0.1667, 0.6667, 0.3715], ["N", 0.3333, 1.0, 0.3715], ["N", 0.1667, 0.1667, 0.3715], ["N", 0.3333, 0.5, 0.3715], ["N", 0.5, 0.8333, 0.3715], ["N", 0.5, 0.3333, 0.3715], ["N", 0.6667, 0.6667, 0.3715], ["N", 0.8333, 1.0, 0.3715], ["N", 0.6667, 0.1667, 0.3715], ["N", 0.8333, 0.5, 0.3715], ["N", 0.0, 0.8333, 0.3715], ["N", 1.0, 0.3333, 0.3715], ["H", 0.3333, 1.0, 0.3492], ["H", 0.1667, 0.1667, 0.3492], ["H", 0.3333, 0.5, 0.3492], ["H", 0.5, 0.8333, 0.3492], ["H", 0.6667, 0.6667, 0.3492], ["H", 0.6667, 0.1667, 0.3492], ["H", 0.8333, 0.5, 0.3492], ["H", 0.0, 0.8333, 0.3492], ["H", 1.0, 0.3333, 0.3492], ["Ga", 0.9951, 0.5011, 0.9986], ["Ga", 0.1581, 0.8288, 0.0009], ["Ga", 0.9961, 0.9973, 0.0007], ["Ga", 0.163, 0.333, 0.9983], ["Ga", 0.3304, 0.664, 0.9982], ["Ga", 0.3275, 0.1636, 0.9997], ["Ga", 0.4995, 0.5025, 0.9974], ["Ga", 0.6626, 0.831, 0.0029], ["Ga", 0.4977, 0.9955, 0.0003], ["Ga", 0.6616, 0.3315, 0.9995], ["Ga", 0.8304, 0.6654, 0.0004], ["Ga", 0.8284, 0.1626, 0.0001], ["N", 0.1631, 0.6635, 0.0133], ["N", 0.3302, 0.9969, 0.0134], ["N", 0.1636, 0.1673, 0.0137], ["N", 0.3314, 0.4986, 0.0129], ["N", 0.4938, 0.8291, 0.0146], ["N", 0.4953, 0.3325, 0.0125], ["N", 0.6636, 0.6643, 0.0144], ["N", 0.8313, 0.9999, 0.0147], ["N", 0.6635, 0.166, 0.0137], ["N", 0.8288, 0.4966, 0.0139], ["N", 0.9943, 0.8307, 0.0152], ["N", 0.9948, 0.3328, 0.0126], ["Ga", 0.1665, 0.6659, 0.0561], ["Ga", 0.3331, 0.9996, 0.0563], ["Ga", 0.1665, 0.1674, 0.0562], ["Ga", 0.3335, 0.4999, 0.0556], ["Ga", 0.4983, 0.8323, 0.0568], ["Ga", 0.4993, 0.3338, 0.0558], ["Ga", 0.6661, 0.6655, 0.0566], ["Ga", 0.8337, 0.0004, 0.057], ["Ga", 0.6665, 0.1669, 0.0564], ["Ga", 0.8331, 0.4995, 0.0564], ["Ga", 0.9989, 0.8328, 0.0571], ["Ga", 0.9997, 0.3337, 0.0558], ["N", 0.0, 0.5, 0.0706], ["N", 0.1667, 0.8333, 0.0706], ["N", 0.0, 0.0, 0.0706], ["N", 0.1667, 0.3333, 0.0706], ["N", 0.3333, 0.6667, 0.0706], ["N", 0.3333, 0.1667, 0.0706], ["N", 0.5, 0.5, 0.0706], ["N", 0.6667, 0.8333, 0.0706], ["N", 0.5, 0.0, 0.0706], ["N", 0.6667, 0.3333, 0.0706], ["N", 0.8333, 0.6667, 0.0706], ["N", 0.8333, 0.1667, 0.0706], ["Ga", 0.0, 0.5, 0.1133], ["Ga", 0.1667, 0.8333, 0.1133], ["Ga", 0.0, 0.0, 0.1133], ["Ga", 0.1667, 0.3333, 0.1133], ["Ga", 0.3333, 0.6667, 0.1133], ["Ga", 0.3333, 0.1667, 0.1133], ["Ga", 0.5, 0.5, 0.1133], ["Ga", 0.6667, 0.8333, 0.1133], ["Ga", 0.5, 0.0, 0.1133], ["Ga", 0.6667, 0.3333, 0.1133], ["Ga", 0.8333, 0.6667, 0.1133], ["Ga", 0.8333, 0.1667, 0.1133], ["N", 0.1667, 0.6667, 0.1273], ["N", 0.3333, 1.0, 0.1273], ["N", 0.1667, 0.1667, 0.1273], ["N", 0.3333, 0.5, 0.1273], ["N", 0.5, 0.8333, 0.1273], ["N", 0.5, 0.3333, 0.1273], ["N", 0.6667, 0.6667, 0.1273], ["N", 0.8333, 1.0, 0.1273], ["N", 0.6667, 0.1667, 0.1273], ["N", 0.8333, 0.5, 0.1273], ["N", 0.0, 0.8333, 0.1273], ["N", 1.0, 0.3333, 0.1273], ["Ga", 0.1667, 0.6667, 0.17], ["Ga", 0.3333, 1.0, 0.17], ["Ga", 0.1667, 0.1667, 0.17], ["Ga", 0.3333, 0.5, 0.17], ["Ga", 0.5, 0.8333, 0.17], ["Ga", 0.5, 0.3333, 0.17], ["Ga", 0.6667, 0.6667, 0.17], ["Ga", 0.8333, 1.0, 0.17], ["Ga", 0.6667, 0.1667, 0.17], ["Ga", 0.8333, 0.5, 0.17], ["Ga", 0.0, 0.8333, 0.17], ["Ga", 1.0, 0.3333, 0.17], ["N", 0.0, 0.5, 0.1839], ["N", 0.1667, 0.8333, 0.1839], ["N", 0.0, 0.0, 0.1839], ["N", 0.1667, 0.3333, 0.1839], ["N", 0.3333, 0.6667, 0.1839], ["N", 0.3333, 0.1667, 0.1839], ["N", 0.5, 0.5, 0.1839], ["N", 0.6667, 0.8333, 0.1839], ["N", 0.5, 0.0, 0.1839], ["N", 0.6667, 0.3333, 0.1839], ["N", 0.8333, 0.6667, 0.1839], ["N", 0.8333, 0.1667, 0.1839], ["Ga", 0.0, 0.5, 0.2266], ["Ga", 0.1667, 0.8333, 0.2266], ["Ga", 0.0, 0.0, 0.2266], ["Ga", 0.1667, 0.3333, 0.2266], ["Ga", 0.3333, 0.6667, 0.2266], ["Ga", 0.3333, 0.1667, 0.2266], ["Ga", 0.5, 0.5, 0.2266], ["Ga", 0.6667, 0.8333, 0.2266], ["Ga", 0.5, 0.0, 0.2266], ["Ga", 0.6667, 0.3333, 0.2266], ["Ga", 0.8333, 0.6667, 0.2266], ["Ga", 0.8333, 0.1667, 0.2266], ["N", 0.1667, 0.6667, 0.2406], ["N", 0.3333, 1.0, 0.2406], ["N", 0.1667, 0.1667, 0.2406], ["N", 0.3333, 0.5, 0.2406], ["N", 0.5, 0.8333, 0.2406], ["N", 0.5, 0.3333, 0.2406], ["N", 0.6667, 0.6667, 0.2406], ["N", 0.8333, 1.0, 0.2406], ["N", 0.6667, 0.1667, 0.2406], ["N", 0.8333, 0.5, 0.2406], ["N", 0.0, 0.8333, 0.2406], ["N", 1.0, 0.3333, 0.2406], ["H", 0.3333, 1.0, 0.2628], ["H", 0.1667, 0.1667, 0.2628], ["H", 0.3333, 0.5, 0.2628], ["H", 0.5, 0.8333, 0.2628], ["H", 0.6667, 0.6667, 0.2628], ["H", 0.6667, 0.1667, 0.2628], ["H", 0.8333, 0.5, 0.2628], ["H", 0.0, 0.8333, 0.2628], ["H", 1.0, 0.3333, 0.2628], ["O", 0.3283, 0.6465, 0.6547], ["Ti", 0.7759, 0.2752, 0.7403], ["Y", 0.8434, 0.5059, 0.8692], ["O", 0.8927, 0.8927, 0.6973], ["O", 0.4967, 0.4998, 0.6531], ["O", 0.3787, 0.9913, 0.8338], ["O", 0.4286, 0.626, 0.7043], ["O", 0.489, 0.6573, 0.9014], ["O", 0.2113, 0.5964, 0.7858], ["O", 0.0258, 0.158, 0.6954], ["O", 0.8931, 0.8062, 0.7521], ["Y", 0.4265, 0.3334, 0.8584], ["O", 0.6396, 0.561, 0.7818], ["Y", 0.0504, 0.2545, 0.7385], ["O", 0.5848, 0.0231, 0.9051], ["O", 0.8179, 0.1416, 0.9585], ["O", 0.285, 0.9377, 0.9213], ["O", 0.4008, 0.2583, 0.8083], ["O", 0.6518, 0.1688, 0.8112], ["Y", 0.4851, 0.135, 0.93], ["Ti", 0.1666, 0.1696, 0.673], ["O", 0.6158, 0.1024, 0.746], ["O", 0.7092, 0.8958, 0.9096], ["O", 0.1937, 0.8473, 0.6542], ["Ti", 0.1437, 0.1788, 0.8829], ["Y", 0.6258, 0.9925, 0.7867], ["O", 0.1587, 0.5583, 0.8419], ["Y", 0.3686, 0.6115, 0.7534], ["O", 0.1948, 0.3307, 0.853], ["Y", 0.988, 0.45, 0.8025], ["O", 0.5065, 0.5251, 0.9573], ["O", 0.0102, 0.2212, 0.8933], ["O", 0.8765, 0.5587, 0.8207], ["Y", 0.5185, 0.8362, 0.6808], ["O", 0.5175, 0.7365, 0.7962], ["O", 0.7554, 0.3847, 0.7665], ["Ti", 0.8419, 0.7191, 0.6822], ["Y", 0.6066, 0.1323, 0.8577], ["O", 0.9754, 0.5054, 0.9571], ["O", 0.8382, 0.1792, 0.654], ["O", 0.8596, 0.6698, 0.647], ["O", 0.3387, 0.7913, 0.8828], ["O", 0.2567, 0.3861, 0.7556], ["O", 0.8331, 0.3829, 0.9095], ["Ti", 0.9363, 0.9357, 0.7804], ["O", 0.1521, 0.345, 0.9586], ["O", 0.3191, 0.6591, 0.9579], ["O", 0.9754, 0.7099, 0.7049], ["O", 0.8093, 0.6385, 0.9608], ["Y", 0.1453, 0.6729, 0.6869], ["O", 0.0114, 0.9886, 0.9613], ["Ti", 0.4055, 0.9938, 0.7398], ["O", 0.6882, 0.5902, 0.699], ["Y", 0.975, 0.3195, 0.9317], ["Y", 0.3307, 0.4827, 0.9299], ["O", 0.3541, 0.8745, 0.7009], ["O", 0.1259, 0.8154, 0.9612], ["O", 0.7431, 0.3667, 0.7074], ["Y", 0.7673, 0.5659, 0.7429], ["O", 0.11, 0.0147, 0.9039], ["O", 0.9796, 0.6114, 0.7662], ["Ti", 0.1597, 0.7103, 0.7624], ["Y", 0.5489, 0.3578, 0.6888], ["Y", 0.3465, 0.2533, 0.75], ["O", 0.3644, 0.075, 0.7711], ["O", 0.8378, 0.7901, 0.8116], ["O", 0.6886, 0.3304, 0.6533], ["O", 0.5638, 0.5496, 0.8383], ["O", 0.0294, 0.7628, 0.8587], ["O", 0.9189, 0.3073, 0.7097], ["O", 0.7132, 0.9938, 0.7014], ["O", 0.0819, 0.0662, 0.7495], ["O", 0.7023, 0.8677, 0.6524], ["O", 0.8242, 0.0055, 0.7806], ["O", 0.0921, 0.9683, 0.8047], ["Ti", 0.1521, 0.9842, 0.9425], ["O", 0.2293, 0.1145, 0.8512], ["Ti", 0.801, 0.4848, 0.9392], ["O", 0.3171, 0.3289, 0.6971], ["O", 0.6627, 0.8405, 0.963], ["Ti", 0.9976, 0.7565, 0.8208], ["Ti", 0.2887, 0.0629, 0.8116], ["O", 0.0192, 0.0476, 0.6483], ["Y", 0.2052, 0.7099, 0.9295], ["O", 0.9163, 0.3517, 0.8501], ["Ti", 0.8418, 0.333, 0.6747], ["Ti", 0.0929, 0.4077, 0.8663], ["Y", 0.2469, 0.9505, 0.876], ["Ti", 0.847, 0.0205, 0.6776], ["O", 0.4531, 0.1604, 0.8842], ["O", 0.1853, 0.8752, 0.7406], ["O", 0.3126, 0.1341, 0.9592], ["Y", 0.3316, 0.7461, 0.8261], ["O", 0.9904, 0.4872, 0.6564], ["O", 0.3398, 0.1626, 0.6526], ["O", 0.4097, 0.8521, 0.7609], ["O", 0.5259, 0.9976, 0.9603], ["O", 0.5427, 0.3915, 0.7362], ["Y", 0.6809, 0.6981, 0.9299], ["Ti", 0.3416, 0.007, 0.6748], ["Ti", 0.5263, 0.8348, 0.8867], ["O", 0.3052, 0.3047, 0.9008], ["O", 0.4835, 0.9977, 0.6531], ["Ti", 0.3558, 0.4917, 0.6745], ["O", 0.7605, 0.5692, 0.9074], ["O", 0.4291, 0.1279, 0.7087], ["Y", 0.6343, 0.3666, 0.8047], ["O", 0.6557, 0.3312, 0.958], ["O", 0.1447, 0.5004, 0.9044], ["O", 0.1737, 0.0218, 0.6946], ["O", 0.1714, 0.7902, 0.8049], ["O", 0.2002, 0.3446, 0.6515], ["Ti", 0.6735, 0.9844, 0.9406], ["O", 0.6428, 0.3535, 0.852], ["Ti", 0.0512, 0.9132, 0.7243], ["O", 0.1886, 0.6208, 0.73], ["O", 0.5652, 0.8914, 0.849], ["O", 0.9175, 0.2862, 0.7671], ["Ti", 0.637, 0.6711, 0.8098]]}, "definitions": "The barrier for holes is the channel's valence edge less the insulator's, and that for electrons is the insulator's conduction edge less the channel's. By our own rule, the glass's valence edge passes over one filled level for every 20 anions, which in oxides usually puts it 0.2 to 0.7 eV under the highest, and with nitrogen can put it further. Its conduction edge passes over up to as many empty levels that are spread over fewer than ten atoms.", "run_times": ["r²SCAN and HSE06 on the channel's crystal (4 atoms): 11 s on 16 vCPUs (Intel Xeon).", "melt, quench and vibrations of the glass with PET-MAD, 6 runs (99 atoms): 2,020 to 2,360 s each on 4 vCPUs (AMD EPYC).", "r²SCAN relaxation of the glass in the DFT code, 6 runs (99 atoms): 101 to 805 s each on 16 vCPUs (AMD EPYC, Intel Xeon).", "levels of the glass in the DFT code, once with HSE06 and twice with dielectric-dependent PBE0, 6 runs (99 atoms): 215 to 1,195 s each on 16 vCPUs (AMD EPYC, Intel Xeon).", "melt and quench of the insulator on the channel with PET-MAD, 10 runs (287 atoms): 691 to 1,631 s each on 16 vCPUs (AMD EPYC, Intel Xeon).", "r²SCAN relaxation of the stack in the DFT code, 10 runs (377 atoms): 365 to 616 s each on 16 vCPUs (AMD EPYC, Intel Xeon)."]}